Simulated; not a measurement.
{"material": "amorphous Si₇₅Na₂₅ oxide", "nominal_atomic_percent": {"Na": 9.52, "O": 61.9, "Si": 28.57}, "how_its_cells_were_made": "The learned potential PET-MAD-S 1.6 cooled 6 melts of about 101 atoms (starting temperature 4100 to 4400 K) at 90 to 97 K/ps, with its pressure corrected to DFT's, to 45% of their starting temperature, and then to 300 K in a few ps. VASP, in r²SCAN+rVV10 without spin, then relaxed each glass's atoms and volume at 0 K. Springs kept the hot anions from pairing. So fast a quench leaves more disorder than a real glass has, and the composition may really crystallise or unmix.", "cell": "Number 3 of 6. One cell's values scatter about the glass's.", "atoms_in_the_cell": {"Na": 10, "O": 63, "Si": 29}, "structure": {"method": "A learned potential's quench, last relaxed in r²SCAN+rVV10 by our DFT code.", "cubic_cell_side_angstrom": 11.136, "positions_angstrom": {"Na": [[2.06, 0.89, 1.58], [9.74, 6.64, 5.68], [7.48, 9.54, 8.64], [8.38, 2.39, 1.81], [6.14, 3.07, 10.21], [7.51, 10.12, 0.97], [1.31, 2.54, 10.23], [3.28, 5.5, 10.07], [11.13, 3.36, 6.8], [0.7, 8.93, 3.21]], "O": [[0.8, 6.0, 8.37], [9.27, 5.81, 8.38], [0.57, 7.27, 4.74], [3.93, 7.42, 10.91], [8.32, 3.06, 10.7], [3.76, 3.2, 4.37], [2.86, 0.82, 5.17], [0.69, 0.03, 3.06], [10.4, 1.48, 9.95], [6.36, 7.65, 0.98], [10.45, 7.06, 1.87], [5.48, 1.19, 4.84], [9.35, 0.58, 3.9], [4.35, 1.94, 7.25], [5.78, 5.19, 0.24], [7.32, 10.29, 4.75], [2.85, 5.67, 4.85], [0.33, 10.3, 10.34], [0.28, 1.41, 5.36], [2.34, 7.38, 6.74], [9.04, 2.73, 8.1], [10.2, 10.71, 8.12], [4.77, 9.86, 4.47], [1.78, 1.55, 7.53], [6.69, 1.53, 8.29], [1.14, 10.34, 6.49], [5.36, 9.7, 11.03], [1.14, 4.62, 3.05], [1.8, 8.38, 9.15], [4.49, 1.04, 0.27], [10.74, 2.53, 3.09], [1.42, 5.65, 0.71], [7.18, 5.61, 5.2], [1.18, 8.31, 0.61], [10.48, 4.44, 5.08], [11.0, 8.26, 7.41], [2.53, 3.77, 6.62], [2.79, 10.27, 10.82], [4.56, 0.04, 9.03], [5.63, 7.46, 4.04], [8.29, 5.92, 0.79], [6.82, 5.29, 7.81], [10.62, 6.66, 10.47], [6.62, 0.76, 1.93], [3.11, 3.31, 9.2], [8.16, 6.86, 3.23], [8.37, 0.9, 6.35], [2.0, 3.04, 1.05], [10.68, 4.02, 9.62], [3.61, 4.98, 1.89], [9.75, 9.86, 5.71], [5.71, 10.72, 6.81], [6.1, 5.18, 2.85], [4.92, 4.69, 6.16], [8.74, 10.47, 10.3], [5.44, 3.04, 1.52], [4.33, 8.79, 2.11], [7.15, 3.21, 6.28], [2.97, 8.1, 4.21], [7.2, 6.87, 9.76], [9.62, 4.68, 2.58], [4.0, 1.17, 2.76], [7.87, 7.79, 7.34]], "Si": [[10.82, 4.1, 3.59], [10.8, 9.79, 6.95], [10.6, 5.61, 9.24], [10.92, 1.08, 3.79], [4.3, 10.81, 10.57], [9.13, 6.13, 2.14], [2.98, 2.69, 7.77], [6.91, 6.39, 0.12], [5.23, 1.43, 1.69], [10.11, 10.99, 9.74], [1.55, 0.73, 6.12], [7.79, 6.54, 8.26], [3.99, 1.6, 4.32], [7.83, 2.12, 7.24], [9.49, 2.83, 9.7], [0.39, 6.89, 0.65], [1.24, 7.52, 7.9], [6.73, 6.32, 3.82], [2.07, 7.07, 5.13], [6.51, 4.7, 6.35], [5.3, 0.79, 7.82], [5.85, 10.78, 5.18], [4.87, 8.29, 0.65], [5.15, 4.61, 1.67], [4.43, 8.5, 3.69], [3.5, 4.37, 5.47], [1.55, 9.27, 10.48], [2.03, 4.45, 1.71], [8.71, 10.98, 5.18]]}}, "density": {"method": "The volume that VASP's r²SCAN+rVV10 gave after the learned potential's quench.", "known_error": "It was 4% from the measured density (root mean square) in 45 oxide glasses and dense films.", "g_per_cm3": 2.47}, "thermal_conductivity": {"method": "Calculated by the harmonic theory of Allen and Feldman, in r²SCAN+rVV10 without spin, by our plane-wave PAW DFT code. That relaxed the cell's atoms again at its volume, to 0.003 eV/Å, and found its force constants by perturbation theory, at 500 eV and Γ. They were interpolated to 4×4×4 wavevectors, with the long-ranged forces of the Born charges. A mode's diffusivity sums its couplings to the others by the heat flux, and we gave that sum's delta function a Gaussian's standard deviation of 1.3 meV, which is four spacings of the lower half of the modes. The modes have Bose–Einstein statistics, and the structure is frozen at every temperature. Anharmonicity, the long free paths of sound waves, any electrons' heat and a film's interfaces are left out.", "known_error": "It usually reads low, and it failed its check on films. For about 55 bulk oxide glasses at room temperature, it gave a median 0.8 of the measured value, and 0.65 to 1.1 for eight in ten. About a quarter of those were measured as diffusivities, which we multiplied by our own heat capacities. For 19 oxide and nitride films the median was 0.8 too, but that range was 0.5 to 1.6, and it predicted the changes between one laboratory's films no better than assuming none. In–Zn and In–Ga–Zn oxides read 0.45 to 0.75, and no oxide of Hf or Zr could be checked. Other temperatures are nearly unchecked, and the cold values can be much lower still, as Si₃N₄'s was at 100 K.", "at_300_k_w_per_m_k": 0.899, "along_x_y_and_z_at_300_k_w_per_m_k": [0.928, 0.947, 0.82], "by_temperature_w_per_m_k": {"100 K": 0.457, "150 K": 0.63, "200 K": 0.749, "250 K": 0.834, "300 K": 0.899, "400 K": 0.988, "500 K": 1.05, "600 K": 1.08}}, "dielectric_response": {"method": "Perturbation theory in r²SCAN+rVV10 by our DFT code, on a shifted 2×2×2 mesh, with the ions' part from the harmonic modes at Γ. One soft mode can dominate that part in a cell.", "known_error": "These weren't themselves checked against measurements. In 356 oxide cells both constants were a median 2% above those of a method in VASP, whose static constant erred by about 25% against measured oxides. That one was 1.6 to 1.8 times too high for five of nine films with much La or Zr, and only 0.4 to 0.6 of the four highest measured constants, those of Nb₂O₅, SrTa₂O₆, LaLuO₃ and a bismuth borate.", "electronic_dielectric_constant": 2.29, "static_dielectric_constant": 5.97, "mean_born_charges_e": {"Na": 1.1, "O": -1.63, "Si": 3.16}}, "run_times": ["r²SCAN+rVV10 relaxation, perturbation theory with a field and Allen–Feldman sums in our DFT code (102 atoms): 468 s on 16 vCPUs (AMD EPYC)."]}